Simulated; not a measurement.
{"formula": "SrIn3", "space_group": "P6_3/mmc", "property": "barrier to an atom's migration", "of": {"atom": "In", "mechanism": "interstitial", "path": "the easiest that leads in all three directions"}, "method": {"name": "r²SCAN in a supercell, on paths from nudged elastic bands in the learned potential PET-MAD", "program": "The DFT code, with UPET 0.3.1 and ASE 3.30 for the paths", "known_error": "For self-interstitials in our tests, plain r²SCAN was within 0.06 eV of the measured barrier in four pure metals, and 0.8 eV above it in platinum."}, "notes": ["The barrier is the least energy, above the lowest form of one isolated interstitial, at which the hops that were found join into one network in three directions. The energy to make the interstitial, its binding to other defects, and zero-point motion are left out.", "The supercell has 48 atoms and repeats every 12.5 Å, with the crystal's lattice held. The interstitial is neutral, since the crystal is a metal.", "The potential's own figures, the hops' lengths and the size corrections come from structures that the learned potential PET-MAD relaxed and DFT didn't. The potential was trained on r²SCAN.", "Each energy has its own size correction, for the strain between the defect and its periodic copies, which the potential finds in a cell of 288 atoms.", "The search follows a limited number of forms and hops, and can miss a lower path.", "Fixed settings of the search for hops, unless a run says otherwise: BFGS relaxes the defect's forms to 0.015 eV/Å or for 150 steps, whichever comes first. Each hop is first relaxed halfway along, in up to 5 of the roomiest ways past the atoms in between. Only hops that may bear on a barrier, and a few more, get a band, by one of those ways. Another way gets one only if its middle lies below that band's top, so a lower way can be missed. A band starts with 5 to 9 images between its ends, and has springs of 1 eV/Å² and the improved tangent. FIRE moves it to 0.3 eV/Å or for 25 steps, and then, with its top image climbing and looser limits for the others, to 0.04 eV/Å or for 80 steps. A band that passes a resting place is split there. A top image that hasn't settled is then moved on its own, by BFGS. A hop is given up if its ends relax to other places, if over 0.12 eV/Å is left on its top image, or if an atom jumps over 2.2 Å between images. In a larger cell BFGS relaxes each form and saddle to 0.01 eV/Å or for 110 steps, with a saddle kept from moving along its unstable mode, or along its band if none is found. It counts as lost there if its fastest atom's distance to one of its 4 nearest neighbours changes by over 0.3 Å. Any band still running 120 minutes into the search is stopped, and so is any relaxation at 180 minutes.", "Fixed settings of the denser bands in PET-MAD: up to 12 hops that still have no saddle, and may decide the easiest path or the barrier that was asked for, get such bands from two starts, and keep the lower. Those have 7 to 35 images between their ends, whatever number the run has set, and springs of 5 eV/Å². FIRE moves them whole for up to 250 steps, and only then do their top images climb, by BFGS. They are given up 220 minutes into the search, and in this potential the search's other two limits on time are 180 minutes longer than usual.", "Fixed settings of DFT's correction of a hop: it takes up to 10 quasi-Newton steps, which start from the potential's force constants and move no atom over 0.2 Å. They end once the next is predicted to change the energy by under 0.02 eV, or 0.06 after the last that is allowed, and that change is added. A saddle whose first forces reach 0.15 eV/Å (rms) is also tested by a step off it, if any step is left.", "The remaining notes are on the crystal's structure and ground state.", "A real form can lie above another if it is made at high pressure or temperature. DFT can also misrank two forms, as r²SCAN puts rutile above anatase, and hcp Co above bcc."], "values": {"barrier_in_all_three_directions_eV": 0.11, "hops_calculated_in_DFT": [{"between": "form A and form D", "atoms_move_by_Å": [1.58, 1.35], "saddle_above_the_lowest_form_eV": 0.11}, {"between": "form B and form D", "atoms_move_by_Å": [1.69, 1.43, 1.05], "saddle_above_the_lowest_form_eV": 0.12}], "energy_above_the_lowest_form_eV": {"form A": 0.0, "form B": 0.01, "form D": 0.07, "form C": 0.13}, "neighbours_of_the_atom_that_moves_farthest": {"at_the_limiting_saddle": "5 In at 2.69 to 2.93 Å, 3 more In at 3.28 to 3.58 Å and 3 Sr at 3.62 to 3.94 Å", "nearest_other_atom_there": "In at 4.20 Å"}, "size_correction_in_the_barrier_eV": -0.02, "by_the_learned_potential_alone": {"barrier_in_all_three_directions_eV": 0.13, "energies_along_the_limiting_hop_without_size_correction_eV": [0.0, 0.06, 0.13, 0.16, 0.15, 0.13, 0.11], "limiting_hop_bows_by_Å": 0.1}}, "structure": {"cell": {"a": 7.264, "c": 5.065}, "sites": [["Sr", "2c", "1/3", "2/3", 0.25], ["In", "6h", 0.8518, 0.7036, 0.25]], "relaxed_in": "r²SCAN", "starting_structure": "a calculated one from the Materials Project"}, "ground_state": {"method": "r²SCAN", "program": "dft", "energy_above_hull_meV_per_atom": 57, "magnetic_order": "none"}, "notes_on_the_results": {"notes": ["As the potential relaxes it, without DFT, the interstitial can rest in several forms. Form A is a pair of In atoms 2.72 Å apart, in place of one on a site of In. Form B, which is 0.01 eV higher, is spread out, with 3 In atoms off their sites in place of 2, whose sites span 3.15 Å. Form C, which is 0.12 eV higher, is spread out, with 3 In atoms off their sites in place of 2, whose sites span 3.23 Å. Form D, which is 0.09 eV higher, is at (0.67, 0.33, 0.25), with 3 In at 2.75 Å and 2 Sr at 3.06 Å.", "For 1 of the other forms, DFT's energy is that of a structure which the potential relaxed and DFT didn't, since DFT's forces on it were already small. The path also needs 1 other kind of hop, with a lower saddle, which this calculation left to the potential.", "On the potential's interstitial and saddle, r²SCAN found forces of 0.05 eV/Å (rms). Relaxing them in r²SCAN moved atoms by up to 0.11 Å. That took 1 step for the interstitial and 1 step for the saddle.", "Of 20 candidate hops, the potential has a finished band for 9. The search dropped 10 of the 20 beforehand, for lying over about 5 eV halfway or for sliding to another resting place. With no correction for the cell's size, it has the limiting hop's top at 0.16 eV. The lowest hops that this calculation left to the potential are one from form A to form B, of 1.05 Å, with its top at 0.00 eV; one from form B to form B, in which 5 atoms move, but not in step, by 1.81, 1.10, 1.10, 1.05 and 1.05 Å, at 0.01 eV; one from form B to form C, in which 3 atoms move together, by 1.29, 1.19 and 1.10 Å, at 0.09 eV. Those with no finished band include one from form A to form A, in which 3 atoms move, by 1.88, 1.22 and 1.22 Å, whose roughly relaxed middle lies at 0.33 eV.", "The easiest path, which crosses the crystal along c, takes 0.08 eV without a size correction, by a calculation that rests partly on structures which only the potential relaxed.", "In the supercell the potential has 0.12 eV for the saddle that limits its own easiest path, and on the same structures, with no atom moved, a second potential, PET-OMat, has 0.09 eV.", "The remaining notes are on the crystal's structure and ground state.", "Another structure of this formula, one from Alexandria in space group Cmcm, lies 19 meV per atom below the crystal."]}, "run_times": {"this_property": ["The learned potential PET-MAD, relaxations and nudged elastic bands for an interstitial's hops, then single points of the smaller cell in PET-OMat (49 atoms, at least 9 paths, minima and saddles relaxed again with 289 atoms): 12 min on 16 vCPUs (AMD EPYC).", "The learned potential PET-MAD, finite-difference Hessian to precondition DFT's steps, 6 runs (49 atoms): 28 to 38 s each on 4 vCPUs (AMD EPYC), summing to 3.4 min.", "r²SCAN single point, 11 runs (49 atoms, 50 k-points): 48 s to 2.0 min each on 16 vCPUs (AMD EPYC), summing to 17 min.", "Together these used 7.9 vCPU-hours."]}}